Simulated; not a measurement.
{"formula": "BaSrCa2Zn", "space_group": "P4/mmm", "property": "plasma frequency and Fermi velocity", "method": {"name": "r²SCAN", "program": "The DFT code and BoltzTraP2 26.3.1", "known_error": "In our tests on 28 metals, its plasma frequencies missed the measured ones by 13% in the median and were mostly too high, most of all in the magnets Fe and FeSn, at 1.7 and 2.6 times the measured."}, "notes": ["BoltzTraP2 interpolated the bands from 100 irreducible k-points. The sums over the Fermi surface are at 300 K, without spin–orbit coupling. The plasma frequency is Drude's, unscreened. All electrons are taken to have one mean free path λ, which isn't calculated. Correlations that make electrons heavier are left out.", "These are the figures of the magnetic order that is given, and can change much with that order.", "The remaining notes are on the crystal's structure and ground state.", "r²SCAN can give a metal moments that are too large, or that the real one lacks, and can choose the wrong order."], "values": {"plasma_frequency_eV": 2.47, "rms_fermi_velocity_1e5_m_per_s": 3.37, "resistivity_times_mean_free_path_1e-16_ohm_m2": 29.7, "lowest_plasma_frequency_eV": 2.38, "highest_plasma_frequency_eV": 2.51, "resistivity_times_mean_free_path_along_best_axis_1e-16_ohm_m2": 29.1, "resistivity_times_mean_free_path_along_worst_axis_1e-16_ohm_m2": 30.8, "spin_polarisation_of_current_percent": 40}, "structure": {"cell": {"a": 6.021, "c": 6.257}, "sites": [["Ba", "1a", 0, 0, 0], ["Sr", "1c", 0.5, 0.5, 0], ["Ca", "2e", 0, 0.5, 0.5], ["Zn", "1d", 0.5, 0.5, 0.5]], "relaxed_in": "r²SCAN", "starting_structure": "a calculated one from the Alexandria database"}, "ground_state": {"method": "r²SCAN", "program": "dft", "energy_above_hull_meV_per_atom": 69, "magnetic_order": "ferromagnetic", "kind_of_order_is_decided_in_this_method": false}, "notes_on_the_results": {"notes": ["The plasma frequency is 2.51 eV in the ab plane and 2.38 along c, with a root mean square of 2.47.", "The resistivity times λ is 29.1 × 10⁻¹⁶ Ω m² in the ab plane and 30.8 along c, with a harmonic mean of 29.7.", "The mean plasma frequency is 2.07 eV for the majority spin and 1.35 eV for the minority spin, which add in squares. In these sums the two spins have 0.59 and 0.34 states per eV and atom, with root-mean-square velocities of 3.55 and 3.03 × 10⁵ m/s. With one relaxation time, the current's spin polarisation is 40%, in favour of the majority spin."]}, "run_times": {"this_property": ["r²SCAN single point with band energies (5 atoms, 392 k-points, bands at 45 k-points, spin-polarised): 34 s on 4 vCPUs (AMD EPYC).", "r²SCAN single point with band energies, 2 runs (5 atoms, 392 k-points, spin-polarised): 17 s (bands at 320 k-points) and 18 s (bands at 100 k-points) on 16 vCPUs (AMD EPYC).", "BoltzTraP2, band interpolation and Boltzmann transport, 2 runs (5 atoms, 13 bands): 5 s (45 irreducible k-points) and 5 s (100 irreducible k-points) on 4 vCPUs (AMD EPYC).", "Together these used 12 vCPU-minutes."]}}